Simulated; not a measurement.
{"formula": "Mg2FeRuGe2", "space_group": "Ibam", "property": "plasma frequency and Fermi velocity", "method": {"name": "r²SCAN", "program": "The DFT code and BoltzTraP2 26.3.1", "known_error": "In our tests on 28 metals, its plasma frequencies missed the measured ones by 13% in the median and were mostly too high, most of all in the magnets Fe and FeSn, at 1.7 and 2.6 times the measured."}, "notes": ["BoltzTraP2 interpolated the bands from 195 irreducible k-points. The sums over the Fermi surface are at 300 K, without spin–orbit coupling. The plasma frequency is Drude's, unscreened. All electrons are taken to have one mean free path λ, which isn't calculated. Correlations that make electrons heavier are left out.", "These are the figures of the magnetic order that is given, and can change much with that order.", "The remaining notes are on the crystal's structure and ground state.", "r²SCAN puts the magnetic metals Cr, Fe and Co too low in energy beside many of their compounds, so one that has been made can seem unstable, most of all where that element is among its competing phases.", "r²SCAN can give a metal moments that are too large, or that the real one lacks, and can choose the wrong order."], "caution": "The crystal's structure or ground state is in some doubt; see the notes after the results.", "values": {"plasma_frequency_eV": 1.88, "rms_fermi_velocity_1e5_m_per_s": 3.12, "resistivity_times_mean_free_path_1e-16_ohm_m2": 47.2, "lowest_plasma_frequency_eV": 1.56, "highest_plasma_frequency_eV": 2.29, "resistivity_times_mean_free_path_along_best_axis_1e-16_ohm_m2": 35.0, "resistivity_times_mean_free_path_along_worst_axis_1e-16_ohm_m2": 63.7}, "structure": {"cell": {"a": 5.492, "b": 12.565, "c": 5.798}, "sites": [["Mg", "8j", 0.2476, 0.3381, 0], ["Fe", "4a", 0, 0, 0.25], ["Ru", "4b", 0.5, 0, 0.25], ["Ge", "8j", 0.2495, 0.1184, 0]], "relaxed_in": "r²SCAN", "starting_structure": "a calculated one from the Alexandria database"}, "ground_state": {"method": "r²SCAN", "program": "dft", "energy_above_hull_meV_per_atom": 45, "magnetic_order": "antiferromagnetic"}, "notes_on_the_results": {"notes": ["The plasma frequency is 2.29 eV along c, 1.72 along a and 1.56 along b, with a root mean square of 1.88. On their own k-mesh, these sums have 0.23 states per eV and atom at the Fermi level.", "The resistivity times λ is 35.0 × 10⁻¹⁶ Ω m² along c, 51.6 along a and 63.7 along b, with a harmonic mean of 47.2.", "The remaining notes are on the crystal's structure and ground state.", "Against the structure on which the magnetic orders were first compared, the lowest one's relaxation strains the crystal by up to 1.3% and shifts atoms by up to 0.04 Å."]}, "run_times": {"this_property": ["r²SCAN single point with band energies, 3 runs (12 atoms, 480 k-points, spin-polarised): from 37 s (bands at 77 k-points) to 56 s (bands at 195 k-points) on 16 vCPUs (AMD EPYC), summing to 2.4 min.", "BoltzTraP2, band interpolation and Boltzmann transport, 2 runs (12 atoms, 10 bands): 4 s (77 irreducible k-points) and 4 s (195 irreducible k-points) on 4 vCPUs (AMD EPYC).", "Together these used 39 vCPU-minutes."]}}